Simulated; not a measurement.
{"formula": "BeZnSn2As4", "space_group": "I-4", "property": "surface energy and band edges", "of": {"face": "(2 1 1)", "terminations": ["Sn, with As at 0.30 Å and ZnAs at 0.66 Å beneath it as cut", "As, with Sn at 0.53 Å beneath it as cut"]}, "method": {"name": "r²SCAN on a slab, with HSE06 for the band edges that are marked so", "program": "dft", "known_error": "We haven't tested such a face's values against measurement."}, "notes": ["The cut breaks 4.0 Sn–As (2.61 to 2.63 Å), 4.0 Zn–As (2.45 Å) and 2.6 Be–As (2.28 Å) bonds per nm², for the two new faces together.", "The slab's two sides differ, so its energy and stress are their means, and any pair of numbers is in the order of the terminations.", "The slab is bare and stoichiometric. A learned potential (PET-OMat) chose its cut and starting positions, from which r²SCAN relaxed it, with its middle held. A reconstruction may have been missed.", "The remaining notes are on the crystal's structure and ground state.", "With spin–orbit coupling a gap in r²SCAN is usually too narrow, so it needn't be nearer the real one than the gap without."], "caution": "Some of these results are doubtful; see the notes after them.", "values": {"mean_surface_energy_J_per_m2": 0.74, "ionisation_energy_eV": null, "electron_affinity_eV": null, "mean_tensile_surface_stress_averaged_over_directions_N_per_m": 0.5, "outer_atoms_move_out_from_slab_middle_A": [{"Sn": -0.11}, {"As": -0.24}]}, "structure": {"cell": {"a": 5.73, "c": 11.554}, "sites": [["Be", "2a", 0, 0, 0], ["Zn", "2c", 0, 0.5, 0.25], ["Sn", "2b", 0, 0, 0.5], ["Sn", "2d", 0, 0.5, 0.75], ["As", "8g", 0.2119, 0.2362, 0.1197]], "relaxed_in": "r²SCAN", "starting_structure": "a calculated one from the Open Quantum Materials Database", "slab": {"atoms": 56, "thickness_A": 17.5, "surface_cell": {"a": 7.06, "b": 10.75, "gamma": 89.6}}}, "ground_state": {"method": "r²SCAN", "program": "dft", "energy_above_hull_meV_per_atom": 5, "magnetic_order": "none"}, "notes_on_the_results": {"notes": ["Once relaxed, the slab seems to have an electric field inside, which tilts its levels from one face to the other. So its levels are unreliable, and aren't given as values.", "Relaxing forms new As–As bonds of 2.48 Å.", "It moves As atoms by up to 1.0 Å, so the values are of a face that has rearranged, and may no longer end as it was cut.", "The values leave out spin–orbit coupling, which takes the crystal's gap from 0.80 to 0.69 eV, and can move both band edges.", "The remaining notes are on the crystal's structure and ground state.", "At its size, the gap in r²SCAN is typically 20 to 40% too narrow, by our tests, and can be under half the real one."]}, "run_times": {"this_property": ["The learned potential PET-OMat, first guess at the structure, which DFT may not use (8 atoms): 14 s on 4 vCPUs (Intel Xeon).", "The learned potential PET-OMat, screening and relaxations of candidate slabs, 3 runs (at most 128 atoms): from 54 s (1 face) to 4.5 min (14 faces) on 16 vCPUs (Intel Xeon), summing to 6.4 min.", "r²SCAN single point, 28 runs: from 15 s (16 atoms, 84 k-points) to 9.2 min (112 atoms, 24 k-points, cell with vacuum) on 16 vCPUs (AMD EPYC), summing to 51 min.", "r²SCAN single point, 3 runs (8 atoms): from 19 s (168 k-points) to 22 s (150 k-points) on 4 vCPUs (AMD EPYC), summing to 60 s.", "r²SCAN relaxation in a fixed cell, 7 runs (cell with vacuum): from 53 s (48 atoms, 8 k-points, 5 steps) to 4.7 min (64 atoms, 24 k-points, 7 steps) on 16 vCPUs (AMD EPYC), summing to 16 min.", "r²SCAN single point with band energies, 2 runs (cell with vacuum): 2.3 min (56 atoms, 12 k-points, bands at 17 k-points) and 3.2 min (64 atoms, 15 k-points, bands at 22 k-points) on 16 vCPUs (AMD EPYC).", "r²SCAN single point with band energies, 2 runs (8 atoms, bands at 1 k-point): 6 s (75 k-points) and 8 s (5×5×5 k-mesh) on 4 vCPUs (AMD EPYC).", "HSE06 single point with band energies (8 atoms, 75 k-points, bands at 2 k-points): 22 s on 16 vCPUs (AMD EPYC).", "HSE06 single point, 3 runs (6 k-points, cell with vacuum): from 33 min (40 atoms) to 81 min (48 atoms) on 16 vCPUs (AMD EPYC), summing to 2.8 h.", "Together these used 66 vCPU-hours.", "These runs were for 6 cuts of its faces together."]}}